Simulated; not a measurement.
{"formula": "YBO2Se", "space_group": "Cmc2_1", "property": "band gap under pressure", "method": {"name": "r²SCAN, from cells of slightly less and more volume with the shape and atoms relaxed, at 0 K", "program": "dft", "known_error": "In our tests of r²SCAN on nine mostly stiff crystals without moments, the gap's dE/d ln V was on average 1.0 eV from the measured one and its dE/dP 7 meV per GPa, though a soft crystal's error per GPa can be many times that."}, "notes": ["The remaining notes are on the crystal's structure and ground state.", "The gap in r²SCAN is typically 20 to 30% too narrow, by our tests."], "caution": "Some of these results are doubtful; see the notes after them.", "values": {"gap_slope_with_pressure_meV_per_GPa": -41.3, "gap_slope_with_log_volume_eV": 2.18, "least_direct_gap_slope_with_log_volume_eV": -0.2, "hydrostatic_bulk_modulus_GPa": 52.9}, "structure": {"cell": {"a": 5.635, "b": 16.49, "c": 4.18}, "sites": [["Y", "4a", 0, 0.1805, 0], ["B", "4a", 0, 0.0403, 0.4118], ["O", "4a", 0, 0.0315, 0.0808], ["O", "4a", 0, 0.116, 0.5155], ["Se", "4a", 0, 0.31, 0.5076]], "relaxed_in": "r²SCAN", "starting_structure": "a calculated one from the Open Quantum Materials Database"}, "ground_state": {"method": "r²SCAN", "program": "dft", "energy_above_hull_meV_per_atom": 0, "band_gap_eV": 2.77, "magnetic_order": "none"}, "notes_on_the_results": {"notes": ["With 2% less and more volume (steps of 0.02 in ln V), and the shape and atoms relaxed, the pressure changes by +1.09 and −1.03 GPa, which is a bulk modulus of 52.9 GPa. Each 1% of volume changes a by 0.28%, b by 0.56% and c by 0.15%.", "The r²SCAN gap changes by −44 meV when squeezed and by +43 meV when stretched, so dE/d ln V is 2.18 eV and dE/dP is −41.3 meV per GPa.", "The least direct gap changes by +2 meV when squeezed and by −6 meV when stretched, so its dE/d ln V is −0.20 eV and its dE/dP is 3.8 meV per GPa. The two sides differ, so that slope is rough.", "A slope of under 1 eV in the volume is within the method's error, so even its sign is unsure."]}, "run_times": {"this_property": ["r²SCAN relaxation in a fixed cell, 6 runs (10 atoms, 224 k-points): from 11 s (2 steps) to 22 s (6 steps) on 16 vCPUs (AMD EPYC), summing to 98 s.", "r²SCAN single point with band energies, 3 runs (10 atoms, 48 k-points, bands at 59 k-points): 16 to 17 s each on 4 vCPUs (AMD EPYC), summing to 50 s.", "Together these used 29 vCPU-minutes."]}}